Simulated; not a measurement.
{"formula": "Ba2InNbO6", "space_group": "Fm-3m", "property": "point defect", "of": {"defect": "Ba vacancy"}, "method": {"name": "r²SCAN supercell at one k-point, searched from several starting structures in PBEsol, corrected for its size, and set against HSE06's band edges", "program": "VASP 6.6.1, with our DFT code for the band edges and the permittivity, and pydefect 0.10.1 for the correction", "known_error": "This sort of defect wasn't checked systematically, but donors' levels deeper than 0.1 eV were 0.4 eV from measured ones on average, and anion vacancies' 0.6 eV, and localised holes were up to 0.8 eV too deep; formation energies were 0.5 eV off for Schottky and Frenkel pairs, nearly all in halides, and a like calculation of neutral oxygen vacancies was 0.8 eV off."}, "notes": ["At a charge of 0 or above, the vacancy's holes can bond the anions around it in many ways. So further starting structures brought those anions together, or moved one towards the empty site. The most promising new structures, if any, were also relaxed in r²SCAN, and count where it finds them clearly lower. A still lower one isn't ruled out.", "Only the nearest neighbours are listed, so longer bonds may be left out. In such a compound of Nb, HSE06's gap may be too wide as well as too narrow, and the levels' depths err with it. The edges' error also passes into the formation energies of charged states, and of those with a shallow or localised carrier.", "The remaining notes are on the crystal's structure and ground state.", "In a wide-gap oxide of Ti, V, Nb, Ta, Mo or W, the gap in r²SCAN is typically 0 to 15% below the measured edge of absorption, by our tests."], "caution": "Some of these results are doubtful; see the notes after them.", "values": {"host_band_gap_eV": 5.12, "stable_charges": [2, -1, -2], "further_charges_may_be_stable": true, "transition_levels": [{"charges": "+2/-1", "above_valence_band_eV": 0.5, "below_conduction_band_eV": 4.62}, {"charges": "-1/-2", "above_valence_band_eV": 0.72, "below_conduction_band_eV": 4.4, "kind": "hole localised at the defect"}], "formation_energy_with_fermi_level_at_valence_band_top_eV": {"+2": 3.3, "0": 4.32, "-1": 4.8, "-2": 5.52}, "formation_energy_with_fermi_level_in_mid_gap_eV": 0.4, "growth_for_these_energies": {"favours_the_defect": "most", "chemical_potentials_from_elements_at_0_K_eV": {"Ba": -5.78}, "in_equilibrium_with": ["O₂ gas at 1000 K and 1 bar", "solid In₂O₃ from the Materials Project", "solid Ba₅Nb₄O₁₅ from the Materials Project"]}, "opposite_growth": {"chemical_potentials_from_elements_at_0_K_eV": {"Ba": -2.18}, "in_equilibrium_with": ["solid Ba₄InNbO₈ (structure by analogy)", "solid BaIn₄ from the Materials Project", "solid Ba₄Nb₂O₉ from the Materials Project"], "adds_to_formation_energy_eV": 3.6}, "unpaired_electrons": {"+2": 0, "-1": 1, "-2": 0}, "capture_of_a_carrier": {"charge_before": -1, "captures": "electron", "zero_phonon_line_eV": 4.4, "relaxation_energy_eV": 1.14, "mean_phonon_energy_meV": 50, "huang_rhys_factor": 23.1, "classical_barrier_to_nonradiative_capture_eV": 2.32, "emission_peak_if_radiative_eV": 3.25, "emission_width_at_300_K_eV": 0.65}}, "structure": {"cell": {"a": 8.307}, "sites": [["Ba", "8c", 0.25, 0.25, 0.25], ["In", "4a", 0, 0, 0], ["Nb", "4b", 0.5, 0.5, 0.5], ["O", "24e", 0.2603, 0, 0]], "relaxed_in": "r²SCAN", "starting_structure": "a calculated one from the Materials Project"}, "ground_state": {"method": "r²SCAN", "program": "our DFT code", "energy_above_hull_meV_per_atom": 0, "magnetic_order": "none"}, "notes_on_the_results": {"notes": ["Charges from +2 to −2 were calculated, in a supercell of 60 atoms whose images lie 10.2 Å apart. There, at one mean-value k-point, away from Γ, VASP relaxed 22 defect structures with PBEsol, and then, with r²SCAN, the best at each charge that the defect held. A relaxation stops, often at its first step in the second functional, once it is predicted to gain under 4 meV more in the first or 8 meV in the second, and that gain is counted. One that runs out of steps may have up to 50 meV left. The size correction (after Kumagai and Oba) uses a static permittivity of 29.", "Aligned by the mean electrostatic potential, HSE06's valence-band top lies 0.76 eV below r²SCAN's, and its conduction-band bottom 0.37 eV above r²SCAN's, whose gap is 4.00 eV with the supercell's settings. Unless it is said below, a deep level stays put while those edges move, so its depth changes by that edge's shift.", "The level (+2/−1) is where those two charges cross, but the charge +1 may be stable between them, since its electron might trap itself in so polar a crystal, and no distortion that would trap it was calculated. Whatever that state's energy, the charges +2 and 0 cross 0.51 eV above the valence-band top and 4.61 eV below the conduction-band bottom. At the level (−1/−2) the hole is localised on a single O (one with 3 Ba, 1 In and 1 Nb neighbours). Its energy is taken from the orbital that it empties, in the distorted cell with that orbital filled, since r²SCAN would spread it out, and moves with the valence-band top from r²SCAN to HSE06.", "At a charge of −2, its 12 nearest O (at first 2.94 Å away) move about 0.1 Å outwards. At a charge of +2, one O atom nearby moves 1.5 Å, and then has 1 O at 1.51 Å, while one other O atom moves 1.4 Å, and 4 atoms have between them formed 2 O–O bonds of 1.51 Å. At a charge of −1 the defect has the localised hole. 71% of its orbital is on one O. The O's bond to Nb, of 1.97 Å, lengthens by 0.18 Å, its bond to In, of 2.13 Å, lengthens by 0.03 Å, and its 3 bonds to Ba, of 2.85 to 2.92 Å, lengthen by between 0.02 and 0.20 Å.", "At a charge of 0 it or the atoms near it can rearrange, but the best such structure that was found misses being stable by 0.02 eV where it comes nearest: its 12 nearest O (at first 2.94 Å away) move by up to 0.2 Å outwards and 0.6 Å inwards, and two O have formed a bond of 1.54 Å.", "At a charge of −1 the defect can capture an electron from the conduction-band bottom, which frees 4.40 eV. The atoms then move, by 2.7 amu^½ Å in mass-weighted distance, and give 1.14 eV to phonons, so the emission peaks at 3.25 eV. Of that relaxation, 0.44 eV is the correction for the cell's size, mostly for the ions' polarisation beyond it. The motion and its forces are only those within the cell. By the forces that set off that motion, the phonons' mean energy is 50 meV, and so the Huang–Rhys factor is 23. That makes the band 0.56 eV wide at half its height in the cold, and 0.65 eV at 300 K. The two states' parabolas cross 2.3 eV up, which is the classical barrier to capture without light. Any error in HSE06's gap passes into these energies. Stiff modes rule the phonons' mean energy, so the Huang–Rhys factor is a lower bound. The electron is taken from its band's edge, though by this method it first traps itself in this crystal, by 0.55 eV, which would lower the zero-phonon line by as much. In our tests in GaN, this method's emission peaks were 0.15 to 0.9 eV too low.", "These further numbers aren't settled. With a calculated band mass of 2.4 free-electron masses, a hydrogen-like model would bind the electron at a charge of +1 by roughly 0.15 eV.", "With the Fermi level at the valence-band top, In on Ba's site and a distant vacancy of In together cost 1.7 eV less, so there this vacancy may turn into such a pair. By this method a hole also traps itself in the perfect crystal, by 0.41 eV, so no more than the rest of its depth binds it to the defect.", "O₂ is taken as no richer than at 1000 K and 1 bar, and all else is at 0 K. With the Fermi level less than 2.36 eV below the conduction-band bottom its energy is below zero, so it would form until it had pushed the Fermi level back."]}, "run_times": {"this_property": ["Our DFT code, r²SCAN single point (10 atoms, 4×4×4 k-mesh): 7 s on 4 vCPUs (AMD EPYC).", "Our DFT code, HSE06 single point (10 atoms, 4×4×4 k-mesh): 28 s on 16 vCPUs (AMD EPYC).", "Our DFT code, r²SCAN single point with band energies (10 atoms, 5×5×5 k-mesh, bands at 4 k-points): 13 s on 4 vCPUs (AMD EPYC).", "Our DFT code, r²SCAN DFPT Γ-point phonons, permittivity and Born charges with their ground state (10 atoms, 4×4×4 k-mesh, further k-points of its own for the field's response): 39 s on 4 vCPUs (AMD EPYC).", "pydefect, finite-size charge corrections, 23 runs: 2 to 4 s each on 4 vCPUs (AMD EPYC), summing to 54 s.", "Its runs, timed or not, include those on the perfect crystal, and any on an element, but not those behind its hull of competing phases."]}}